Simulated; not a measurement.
{"formula": "C10H20MnO12", "space_group": "P-1", "property": "magnetocrystalline anisotropy and orbital moments", "method": {"name": "r²SCAN with spin–orbit coupling, in the projected form, by second variation", "program": "dft", "known_error": "On insulators with first-row d³ or high-spin d⁵ ions in our tests, it missed the measured anisotropy by up to 0.35 meV per magnetic atom. On eight of those in the DFT code, second variation missed by up to 0.13 meV, which was half of that crystal's measured value, and gave the wrong sign for one with a tiny anisotropy. r²SCAN has no unique form for spins that can tilt. On 60 random magnets with small cells, in the DFT code but with older PAW data and coarser k-meshes, the spin–orbit part in its multicollinear form, which we trust less, differed from the projected form's by a median of 21%, and had the other sign for 6. In the projected form, second variation came within 10% of self-consistent runs for 56 of the 58 of those that had both."}, "notes": ["These values belong to the calculated collinear order, which may well not be the real one, and another order would have others.", "The anisotropy is for 0 K, and includes the dipolar energy.", "The remaining notes are on the crystal's structure and ground state.", "In our tests on oxides of divalent Mn or Ni, the gap in r²SCAN with a U was mostly too narrow, by up to 1.8 eV.", "r²SCAN+U+rVV10 can choose the wrong magnetic order, or give one to a crystal that really has none."], "caution": "Some of these results are doubtful; see the notes after them.", "structure": {"cell": {"a": 5.408, "b": 6.358, "c": 11.386, "alpha": 101.62, "beta": 93.28, "gamma": 107.26}, "sites": [["Mn", "1a", 0, 0, 0], ["H", "2i", 0.0071, 0.129, 0.7907], ["H", "2i", 0.1216, 0.7161, 0.7126], ["H", "2i", 0.1787, 0.1889, 0.4233], ["H", "2i", 0.2237, 0.689, 0.0455], ["H", "2i", 0.3019, 0.2559, 0.8494], ["H", "2i", 0.2931, 0.0695, 0.5899], ["H", "2i", 0.3487, 0.7621, 0.9327], ["H", "2i", 0.3546, 0.1428, 0.2018], ["H", "2i", 0.3559, 0.3714, 0.1643], ["H", "2i", 0.4427, 0.7355, 0.456], ["C", "2i", 0.0679, 0.6219, 0.6192], ["C", "2i", 0.1009, 0.3243, 0.4578], ["C", "2i", 0.1695, 0.4473, 0.5775], ["C", "2i", 0.3752, 0.7762, 0.2766], ["C", "2i", 0.4451, 0.2344, 0.6196], ["O", "2i", 0.1505, 0.1264, 0.8484], ["O", "2i", 0.1891, 0.7401, 0.9717], ["O", "2i", 0.275, 0.9329, 0.2965], ["O", "2i", 0.3362, 0.4093, 0.6595], ["O", "2i", 0.3493, 0.212, 0.1326], ["O", "2i", 0.34, 0.6341, 0.1771]], "relaxed_in": "r²SCAN+U+rVV10 (U = 1.7 eV on Mn)", "starting_structure": "a measured one from the Crystallography Open Database"}, "values": {"anisotropy_constant_MJ_per_m3": 0.0021, "anisotropy_energy_meV_per_magnetic_atom": 0.0047, "easy_axis": "[1 −0.27 0.03]", "hard_axis": "[0.56 1 0.79]", "direction_is_clear_of_the_known_error": false, "spin_magnetisation_T": 0.16}, "ground_state": {"method": "r²SCAN+U+rVV10", "program": "dft", "energy_above_hull_meV_per_atom": 127, "magnetic_order": "ferromagnetic", "kind_of_order_is_decided_in_this_method": false}, "notes_on_the_results": {"notes": ["Spin–orbit coupling is added to the collinear state by second variation. In r²SCAN the spin moments within atomic spheres are Mn 4.26 μB. This calculation leaves out the U, so its moments and gap differ from the ground state's. Without spin–orbit coupling, and on a rough k-mesh, the gap is about 3.1 eV.", "The easiest direction comes out as [1 −0.27 0.03]. Spins along [0.72 1 −0.30] cost 0.0047 meV per magnetic atom more, and along [0.56 1 0.79], the hardest, 0.0307. The barrier between the first two is K = 0.0021 MJ/m³. K is less than semilocal functionals usually miss by in an insulator, so which direction is easier isn't settled.", "In meV per magnetic atom, the energy along [0.72 1 −0.30] less that along [1 −0.27 0.03] is made of −0.0057 from spin–orbit coupling in second variation and +0.0104 from the dipolar fields between the atoms (without a sample's shape). Half the change in each element's spin–orbit energy is Mn −0.0029, H +0.0000, C +0.0000, O −0.0026. That splits what two elements cause together equally between them, and would add up to the first part if second order were exact.", "Orbital moments projected on orthogonalised (Löwdin) atomic orbitals are all under 0.002 μB.", "The anisotropy field 2|K|/M would be 0.0326 T and the hardness 0.32, but no field, magnetic hardness or energy product is given as a value, since K's sign isn't settled.", "The dipolar part is summed over the spin density of the run without spin–orbit coupling. It leaves out each atom's field on itself, taking an atom to be all the points that lie nearest to it. With touching spheres as the atoms, it would be +0.0103 meV per magnetic atom, in place of +0.0104.", "In its projected form, r²SCAN sees the spin density only along the direction that is being tested, so a tilt of the spins away from that direction has no exchange field.", "The finest k-mesh has 240 points, with a smearing of 0.05 eV. The directions are compared by their free energies at that smearing. The PAW data and the cutoff, of 594 eV, are the defaults of the DFT code.", "The remaining notes are on the crystal's structure and ground state.", "Its volume ends 6% smaller than in the measured structure from which it began. The calculation leaves out thermal and zero-point expansion.", "The magnetic order is undecided, since the lowest states are too close to rank with confidence."]}, "run_times": {"this_property": ["r²SCAN single point (43 atoms, 30 k-points, spin-polarised): 49 s on 4 vCPUs (Intel Xeon).", "NumPy and SciPy, dipolar sum over the spin density: 47 s on 4 vCPUs (Intel Xeon).", "r²SCAN single point with force-theorem magnetic anisotropy, continued from the converged state, 2 runs (43 atoms, 30 k-points, spin-polarised): 1.9 min and 5.8 min (240-point k-mesh for the non-self-consistent bands) on 4 vCPUs (Intel Xeon).", "Together these used 37 vCPU-minutes."]}}